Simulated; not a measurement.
{"formula": "MgF2", "space_group": "P4_2/mnm", "property": "electric field gradients and quadrupole couplings", "method": {"name": "r²SCAN", "program": "dft", "known_error": "In our tests on 74 crystals, 83 quadrupole couplings of various elements lay typically 10% from the measured ones, and within 25% four times in five, though small ones can be far off."}, "notes": ["The gradients are for atoms at rest. Vzz is the tensor's principal value of largest size. A coupling is the size of eQVzz/h, for the isotope's tabulated quadrupole moment Q (Stone, IAEA, INDC(NDS)-0833, 2021).", "The remaining notes are on the crystal's structure and ground state.", "The gap of a halide in r²SCAN is typically 25 to 35% too narrow, by our tests."], "structure": {"cell": {"a": 4.622, "c": 3.046}, "sites": [["Mg", "2a", 0, 0, 0], ["F", "4f", 0.303, 0.303, 0]], "relaxed_in": "r²SCAN", "starting_structure": "a calculated one from the Materials Project"}, "values": {"sites": {"Mg": {"Vzz_1e21_V_per_m2": 0.7, "asymmetry": 0.24, "Vzz_axis": "at right angles to c", "isotope": "25Mg", "quadrupole_coupling_size_MHz": 3.37, "highest_NQR_line_MHz": 0.999}, "F": {"Vzz_1e21_V_per_m2": -4.72, "asymmetry": 0.31}}}, "measured": ["The measured quadrupole coupling of its Mg atoms is 3.51 MHz, for ²⁵Mg, by nuclear magnetic resonance, on a powder (Sadoc et al., arXiv:1105.1645, 2011).", "The measured asymmetry of the field gradient of its Mg atoms is 0.32, at the Mg site, by nuclear magnetic resonance, on a powder (Sadoc et al., arXiv:1105.1645, 2011)."], "ground_state": {"method": "r²SCAN", "program": "dft", "energy_above_hull_meV_per_atom": 0, "magnetic_order": "none"}, "notes_on_the_results": {"notes": ["The remaining notes are on the crystal's structure and ground state.", "The crystal's relaxation began in space group Pnnm with 6 atoms in the primitive cell, and ended within 0.03 Å of the higher symmetry of space group P4_2/mnm."]}, "run_times": {"this_property": ["r²SCAN single point with electric field gradients (6 atoms, 588 k-points): 3 s on 4 vCPUs (AMD EPYC)."]}}